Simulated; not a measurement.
{"material": "P4₁2₁2 Ti₅Si₄(001) on P6₃/mmc Ru(0001)", "family": "joints between two conductors", "design": {"substrate": "Ru", "film": "Ti5Si4", "fit": 1}, "method": "One abrupt interface between two stoichiometric slabs in vacuum, at 0 K, with the film strained to the substrate. Indices are on the axes of each space group's standard setting. Each crystal was relaxed beforehand in r²SCAN+rVV10 in VASP. The learned potential PET-MAD ranked its faces and endings, and with D3 chose the arrangement, and but for magnetic metals and some other magnets set the film's thinning and inner displacements and each slab's far face, which DFT holds as they are. r²SCAN+rVV10 in our DFT code (PAW, 480 eV, dipole correction) relaxed up to 6 Å on each side of the interface, and the same atoms of each slab alone, for up to three pairs of endings. The values are those of the pair with the highest work of separation less the cost of its two cuts, which is the potential's less what the bare slabs gain in DFT.", "check_against_measurements": {"summary": "The works were compared with published values for 30 pairs. The 6 pairs of solid elements, whose values rest on estimated surface energies, were 0.27 J/m² off (root mean square), but the 24 of a metal on a carbide, nitride or boride, mostly measured as liquid drops and then raised by 28% (the median by which the solid metals' calculated surface energies exceed their liquids' measured surface tensions), were 1.3 J/m² too high on average, and their differences hardly beat predicting none (1.15 against 1.26 J/m²). The work functions of 41 faces, nearly all of elements, were 0.31 eV off, and 0.11 eV too low on average. Works between other compounds, and the distance, are unchecked. About a fifth of the library was added after this comparison: most of its magnets, ordered alloys and semimetals, every crystal of over 24 atoms, and those with Pr, Nd or a noble gas.", "properties": {"work of separation": {"bar": "missed, with an error in a change of 1.18 J/m², against a bar of 0.45 and 1.44 for predicting no change", "least_change_taken_as_resolved": "1.45 J/m²"}, "contact potential": {"bar": "missed, with an error in a change of 0.41 eV, against a bar of 0.30 and 0.82 for predicting no change", "least_change_taken_as_resolved": "0.45 eV"}}}, "warnings": ["Only those faces of Ti₅Si₄ that have small cells were tried, so it may have one of lower energy.", "Nothing tests how far the two crystals would react in time, or whether this interface could be grown. Other faces, endings or oxygen contents can give very different values."], "substrate": {"formula": "Ru", "space_group": "P6_3/mmc", "lattice_lengths_A": [2.699, 2.699, 4.267], "face": "(0001)", "cells_in_the_ending": 1, "outer_planes_before_relaxing": "Ru, Ru at 2.1 Å", "bare_work_function_eV": 5.15}, "film": {"formula": "Ti5Si4", "space_group": "P4_12_12", "lattice_lengths_A": [6.679, 6.679, 12.144], "face": "(001)", "cells_in_the_ending": 1, "outer_planes_before_relaxing": "Ti, Ti at 0.4 Å, Si₂ at 0.9 Å, Ti₂ at 1.5 Å", "on_the_relaxed_bare_face": "each element's outermost atom lies at a depth of 0.0 Å for Ti and 0.4 Å for Si", "note": "The lattice lengths are the unstrained crystal's, and the bare levels the strained film's.", "bare_work_function_eV": 3.67}, "fit": "2 cells of Ti₅Si₄(001) on 15 of Ru(0001), with [110] along [7-5-20], in 94.6 Å² and 162 atoms; the film is strained by +5.0% and +1.0% in the plane and −1.2% along its normal", "values": {"work_of_separation_J_per_m2": 4.23, "shortest_distance_across_A": 2.2, "contact_potential_eV": -1.48}, "standard_errors": {"work_of_separation_J_per_m2": 0.04, "contact_potential_eV": 0.37, "shortest_distance_across_A": 0.02}, "definitions": {"work_of_separation_J_per_m2": "The energy to part the interface into two relaxed slabs, with the film still strained.", "shortest_distance_across_A": "The shortest distance between an atom of the substrate and one of the film.", "contact_potential_eV": "The film's work function less the substrate's, on the bare faces that join.", "standard_errors": "Rough allowances for tied endings, a field in a slab, charge in r²SCAN's bands or a semimetal's gap on the k-mesh. They aren't statistical, and leave out the method's own error."}, "search": ["the learned potential PET-MAD, with D3's dispersion, relaxed 48 placings of 3 pairs of endings, and has a work of separation of 4.37 J/m² for this one", "Ru ends, before relaxing and in one cell of its face, in Ru, Ru at 2.1 Å", "Ti₅Si₄ ends, before relaxing and in one cell of its face, in Ti, Ti at 0.4 Å, Si₂ at 0.9 Å, Ti₂ at 1.5 Å", "Ti₅Si₄ is chiral, and the search may have laid it in either hand"], "other_endings": ["in the same DFT with Ti₅Si₄ ending in Ti, Si₂ at 0.5 Å, Ti₂ at 1.1 Å, Si₂ at 1.8 Å, which ranks 0.02 J/m² behind: contact potential −0.74 eV and work of separation 4.20 J/m², with a bare work function of 4.41 eV for Ti₅Si₄ and Ti–Ru nearest across (its joined cell's furthest atom, of Ru, moved 0.93 Å)", "in the same DFT with Ti₅Si₄ ending in Si, Ti at 0.4 Å, Ti at 0.8 Å, Ti at 1.2 Å (the cut goes through a plane of Si₂, and leaves it partly filled, with Si), which ranks 0.05 J/m² behind: contact potential −1.12 eV and work of separation 4.30 J/m², with a bare work function of 4.03 eV for Ti₅Si₄ and Si–Ru nearest across (its joined cell's furthest atom, of Ru, moved 0.70 Å)", "another pair of endings ties with the first, in this ranking or in the potential's alone, so its values could have come first"], "bonding": "shortest distance across 2.20 Å (Ti–Ru, the film's atom first); contacts within 1.17 times their covalent radii and 0.7 Å of both atoms' shortest: Ti–Ru 22.2 per nm² at 2.20–3.28 Å, Si–Ru 11.6 per nm² at 2.35–2.76 Å", "structure": {"cell_A": [[-2.699, 9.35, 0.0], [-9.447, -2.338, 0.0], [0.0, 0.0, 38.4]], "symbols": "Ru Ru Ru Ru Ru Ru Ru Ru Ru Ru Ru Ru Ru Ru Ru Ru Ru Ru Ru Ru Ru Ru Ru Ru Ru Ru Ru Ru Ru Ru Ru Ru Ru Ru Ru Ru Ru Ru Ru Ru Ru Ru Ru Ru Ru Ru Ru Ru Ru Ru Ru Ru Ru Ru Ru Ru Ru Ru Ru Ru Ru Ru Ru Ru Ru Ru Ru Ru Ru Ru Ru Ru Ru Ru Ru Ru Ru Ru Ru Ru Ru Ru Ru Ru Ru Ru Ru Ru Ru Ru Ti Si Si Ti Ti Si Si Ti Ti Ti Si Si Ti Ti Si Si Ti Ti Ti Si Si Ti Ti Si Si Ti Ti Ti Si Si Ti Ti Si Si Ti Ti Ti Si Si Ti Ti Si Si Ti Ti Ti Si Si Ti Ti Si Si Ti Ti Ti Si Si Ti Ti Si Si Ti Ti Ti Si Si Ti Ti Si Si Ti Ti", "substrate_atoms": 90, "positions_from_the_learned_potential_A": [[-8.1, 1.56, 7.57], [-6.75, 0.78, 9.62], [-8.1, 1.56, 11.77], [-6.74, 0.79, 13.87], [-8.04, 1.62, 15.98], [-6.78, 0.77, 18.16], [-9.45, 3.89, 7.57], [-8.1, 3.12, 9.62], [-9.45, 3.89, 11.77], [-8.1, 3.13, 13.88], [-9.41, 3.89, 16.05], [-8.11, 3.1, 18.28], [-10.8, 6.23, 7.57], [-9.45, 5.45, 9.62], [-10.8, 6.23, 11.77], [-9.44, 5.45, 13.89], [-10.79, 6.2, 16.04], [-9.35, 5.43, 18.2], [-5.4, 1.56, 7.57], [-4.05, 0.78, 9.62], [-5.4, 1.56, 11.77], [-4.05, 0.77, 13.91], [-5.38, 1.54, 16.06], [-4.07, 0.73, 18.27], [-6.75, 3.89, 7.57], [-5.4, 3.12, 9.62], [-6.75, 3.89, 11.77], [-5.41, 3.11, 13.9], [-6.78, 3.91, 16.03], [-5.49, 3.07, 18.12], [-8.1, 6.23, 7.57], [-6.75, 5.45, 9.62], [-8.1, 6.23, 11.77], [-6.74, 5.46, 13.9], [-8.08, 6.21, 16.02], [-6.71, 5.45, 18.22], [-6.75, -0.78, 7.57], [-8.1, 7.79, 9.62], [-6.75, -0.78, 11.77], [-8.09, 7.79, 13.89], [-6.79, -0.73, 15.94], [-8.3, 7.82, 18.01], [-2.7, 1.56, 7.57], [-1.35, 0.78, 9.62], [-2.7, 1.56, 11.77], [-1.38, 0.77, 13.87], [-2.68, 1.5, 16.04], [-1.37, 0.88, 18.83], [-4.05, 3.89, 7.57], [-2.7, 3.12, 9.62], [-4.05, 3.89, 11.77], [-2.72, 3.1, 13.9], [-4.08, 3.88, 16.03], [-2.68, 3.06, 18.05], [-5.4, 6.23, 7.57], [-4.05, 5.45, 9.62], [-5.4, 6.23, 11.77], [-4.05, 5.45, 13.9], [-5.38, 6.22, 16.08], [-3.96, 5.39, 18.16], [-4.05, -0.78, 7.57], [-5.4, 7.79, 9.62], [-4.05, -0.78, 11.77], [-5.39, 7.78, 13.91], [-4.01, -0.78, 16.08], [-5.22, 7.79, 18.17], [-9.45, -0.78, 7.57], [-8.1, -1.56, 9.62], [-9.45, -0.78, 11.77], [-8.1, -1.57, 13.87], [-9.5, -0.84, 15.91], [-8.18, -1.54, 18.01], [-1.35, 3.89, 7.57], [-9.45, 0.78, 9.62], [-1.35, 3.89, 11.77], [-9.44, 0.79, 13.88], [-1.38, 3.93, 15.97], [-9.41, 0.69, 17.9], [-2.7, 6.23, 7.57], [-10.8, 3.12, 9.62], [-2.7, 6.23, 11.77], [-10.79, 3.14, 13.89], [-2.71, 6.26, 16.02], [-10.83, 3.23, 18.13], [-4.05, 8.57, 7.57], [-2.7, 7.79, 9.62], [-4.05, 8.57, 11.77], [-2.7, 7.8, 13.89], [-4.03, 8.62, 16.01], [-2.7, 7.84, 18.18], [-7.47, 2.35, 30.71], [-8.17, 4.92, 30.83], [-3.36, 5.71, 30.41], [-10.44, 4.12, 30.02], [-5.81, 5.31, 29.95], [-5.46, 2.9, 29.34], [-6.08, 7.77, 29.26], [-8.78, 7.06, 28.97], [-7.93, 4.01, 28.45], [-7.1, 1.05, 28.02], [-4.18, 1.68, 27.71], [-6.49, 6.12, 27.55], [-5.43, 3.91, 26.99], [-10.13, 2.77, 26.93], [-3.13, 4.89, 26.44], [-7.61, 2.84, 26.22], [-8.42, 5.64, 25.86], [-5.43, 1.36, 25.49], [-5.09, 6.44, 25.09], [-4.34, 3.66, 24.72], [-9.28, 3.37, 24.51], [-2.09, 4.76, 24.08], [-6.77, 3.55, 23.94], [-7.09, 5.97, 23.4], [-6.61, 1.05, 23.21], [-3.85, 1.82, 22.92], [-4.73, 4.86, 22.46], [-5.52, 7.85, 22.16], [-8.4, 7.2, 21.79], [-6.16, 2.76, 21.6], [-7.36, 4.88, 20.87], [-2.65, 6.1, 20.72], [-9.6, 3.95, 20.22], [-5.14, 5.87, 20.12], [-4.08, 3.16, 20.12], [-6.97, 7.61, 19.81], [-4.09, 8.19, 30.71], [-2.09, 1.41, 30.83], [-6.73, -0.14, 30.41], [-4.36, 0.62, 30.02], [-9.18, -0.53, 29.95], [-11.54, 6.4, 29.34], [-9.45, 1.93, 29.26], [-2.71, 3.55, 28.97], [-1.86, 0.51, 28.45], [-3.72, 6.9, 28.02], [-10.25, 5.18, 27.71], [-9.86, 0.27, 27.55], [-8.8, -1.94, 26.99], [-4.05, -0.74, 26.93], [-6.5, -0.96, 26.44], [-4.23, 8.69, 26.22], [-2.34, 2.13, 25.86], [-11.5, 4.87, 25.49], [-8.47, 0.59, 25.09], [-10.4, 7.15, 24.71], [-3.21, -0.14, 24.53], [-5.46, -1.09, 24.04], [-0.69, 0.04, 23.95], [-0.99, 2.5, 23.5], [-3.24, 6.86, 23.22], [-9.93, 5.3, 22.86], [-8.04, -0.99, 22.44], [-8.91, 2.05, 22.11], [-2.35, 3.72, 21.86], [-2.8, 8.53, 21.61], [-1.1, 1.44, 21.15], [-5.86, 0.37, 20.71], [-3.29, 0.54, 20.52], [-8.31, 0.0, 20.02], [-10.26, 6.66, 20.13], [-10.51, 1.5, 19.78]], "relaxed_positions_A": [[-8.1, 1.56, 7.57], [-6.75, 0.78, 9.62], [-8.1, 1.56, 11.77], [-6.74, 0.79, 13.9], [-8.06, 1.61, 15.98], [-6.77, 0.79, 18.17], [-9.45, 3.89, 7.57], [-8.1, 3.12, 9.62], [-9.45, 3.89, 11.77], [-8.1, 3.13, 13.9], [-9.41, 3.89, 16.04], [-8.09, 3.12, 18.24], [-10.8, 6.23, 7.57], [-9.45, 5.45, 9.62], [-10.8, 6.23, 11.77], [-9.43, 5.45, 13.92], [-10.8, 6.21, 16.03], [-9.32, 5.43, 18.22], [-5.4, 1.56, 7.57], [-4.05, 0.78, 9.62], [-5.4, 1.56, 11.77], [-4.05, 0.77, 13.91], [-5.39, 1.55, 16.05], [-4.08, 0.73, 18.23], [-6.75, 3.89, 7.57], [-5.4, 3.12, 9.62], [-6.75, 3.89, 11.77], [-5.41, 3.11, 13.92], [-6.77, 3.91, 16.03], [-5.47, 3.08, 18.14], [-8.1, 6.23, 7.57], [-6.75, 5.45, 9.62], [-8.1, 6.23, 11.77], [-6.72, 5.46, 13.91], [-8.07, 6.22, 16.03], [-6.69, 5.41, 18.21], [-6.75, -0.78, 7.57], [-8.1, 7.79, 9.62], [-6.75, -0.78, 11.77], [-8.08, 7.79, 13.91], [-6.77, -0.73, 15.95], [-8.3, 7.85, 18.02], [-2.7, 1.56, 7.57], [-1.35, 0.78, 9.62], [-2.7, 1.56, 11.77], [-1.36, 0.77, 13.89], [-2.68, 1.5, 16.02], [-1.39, 0.89, 18.79], [-4.05, 3.89, 7.57], [-2.7, 3.12, 9.62], [-4.05, 3.89, 11.77], [-2.71, 3.1, 13.9], [-4.07, 3.88, 16.03], [-2.66, 3.07, 18.02], [-5.4, 6.23, 7.57], [-4.05, 5.45, 9.62], [-5.4, 6.23, 11.77], [-4.04, 5.45, 13.92], [-5.37, 6.24, 16.1], [-3.94, 5.4, 18.15], [-4.05, -0.78, 7.57], [-5.4, 7.79, 9.62], [-4.05, -0.78, 11.77], [-5.39, 7.78, 13.93], [-4.02, -0.79, 16.08], [-5.22, 7.81, 18.22], [-9.45, -0.78, 7.57], [-8.1, -1.56, 9.62], [-9.45, -0.78, 11.77], [-8.09, -1.56, 13.89], [-9.5, -0.82, 15.93], [-8.16, -1.55, 18.02], [-1.35, 3.89, 7.57], [-9.45, 0.78, 9.62], [-1.35, 3.89, 11.77], [-9.44, 0.79, 13.9], [-1.37, 3.93, 15.98], [-9.39, 0.71, 17.93], [-2.7, 6.23, 7.57], [-10.8, 3.12, 9.62], [-2.7, 6.23, 11.77], [-10.79, 3.14, 13.91], [-2.7, 6.27, 16.03], [-10.8, 3.25, 18.13], [-4.05, 8.57, 7.57], [-2.7, 7.79, 9.62], [-4.05, 8.57, 11.77], [-2.7, 7.79, 13.9], [-4.02, 8.61, 16.03], [-2.68, 7.83, 18.18], [-7.47, 2.32, 30.75], [-8.17, 4.9, 30.87], [-3.37, 5.68, 30.45], [-10.44, 4.1, 30.06], [-5.81, 5.29, 29.99], [-5.47, 2.87, 29.38], [-6.09, 7.75, 29.3], [-8.79, 7.04, 29.01], [-7.94, 3.99, 28.49], [-7.1, 1.03, 28.06], [-4.19, 1.66, 27.75], [-6.49, 6.1, 27.59], [-5.43, 3.88, 27.03], [-10.13, 2.74, 26.97], [-3.13, 4.86, 26.48], [-7.61, 2.82, 26.26], [-8.42, 5.61, 25.9], [-5.44, 1.34, 25.53], [-5.1, 6.41, 25.13], [-4.34, 3.63, 24.76], [-9.28, 3.35, 24.55], [-2.09, 4.74, 24.12], [-6.77, 3.5, 23.97], [-7.09, 5.94, 23.46], [-6.6, 1.01, 23.23], [-3.85, 1.78, 22.94], [-4.72, 4.82, 22.49], [-5.54, 7.81, 22.16], [-8.4, 7.16, 21.86], [-6.13, 2.71, 21.62], [-7.34, 4.84, 20.92], [-2.65, 6.07, 20.78], [-9.59, 3.94, 20.26], [-5.12, 5.82, 20.14], [-4.04, 3.13, 20.14], [-7.05, 7.49, 19.8], [-4.1, 8.17, 30.75], [-2.1, 1.39, 30.87], [-6.74, -0.16, 30.45], [-4.37, 0.6, 30.06], [-9.19, -0.55, 29.99], [-11.54, 6.38, 29.38], [-9.46, 1.91, 29.3], [-2.71, 3.53, 29.01], [-1.86, 0.49, 28.49], [-3.73, 6.87, 28.06], [-10.26, 5.16, 27.75], [-9.87, 0.25, 27.59], [-8.8, -1.96, 27.03], [-4.06, -0.76, 26.97], [-6.51, -0.98, 26.48], [-4.24, 8.67, 26.26], [-2.35, 2.11, 25.9], [-11.51, 4.85, 25.53], [-8.47, 0.57, 25.13], [-10.4, 7.14, 24.74], [-3.2, -0.17, 24.56], [-5.46, -1.12, 24.08], [-0.7, 0.01, 23.98], [-1.0, 2.47, 23.54], [-3.24, 6.85, 23.26], [-9.95, 5.29, 22.89], [-8.05, -1.02, 22.46], [-8.92, 2.05, 22.14], [-2.33, 3.68, 21.91], [-2.82, 8.5, 21.61], [-1.12, 1.42, 21.14], [-5.84, 0.29, 20.72], [-3.27, 0.43, 20.47], [-8.32, -0.03, 20.03], [-10.24, 6.66, 20.16], [-10.54, 1.52, 19.8]], "largest_force_eV_per_A": 0.064}, "run_times": ["structure search with the learned potential PET-MAD and D3 (162 atoms): 310 s on 16 vCPUs (AMD EPYC).", "r²SCAN+rVV10 relaxation of a slab in our DFT code, 7 runs (72 to 162 atoms): 55 to 833 s each on 16 vCPUs (AMD EPYC, Intel Xeon).", "r²SCAN+rVV10 single point of a slab in our DFT code, 3 runs (162 atoms): 208 to 329 s each on 60 vCPUs (AMD EPYC).", "r²SCAN+rVV10 single point of a slab in our DFT code, 4 runs (72 to 90 atoms): 56 to 60 s each on 16 vCPUs (AMD EPYC)."]}